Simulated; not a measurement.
{"formula": "MnSb2O4", "space_group": "P4_2/mbc", "property": "surface energy and band edges", "of": {"face": "(1 0 0)", "termination": "SbO2, with Sb at 1.33 Å beneath it as cut"}, "method": {"name": "r²SCAN+U (U = 1.7 eV on Mn) on a slab, with HSE06 for the band edges that are marked so", "program": "dft", "known_error": "Magnets with a gap are untested, and on ten faces of other crystals ionisation energies were on average 0.8 eV too low in r²SCAN and 0.4 eV off in HSE06, and up to 1.7 and 1.1 too low. No slab in those tests had a U."}, "notes": ["The slab was started in the crystal's magnetic order, and no other was tried at the face.", "The band edges are the crystal's own, and leave out the face's states in the gap.", "The moments are sizes, for each element's outermost atoms, however deep those lie. Each is within a sphere whose radius is about 0.4 of its atom's shortest bond, so a change in that bond at the face changes the value by that alone.", "The cut isn't flat, but goes round some atoms.", "The cut breaks 7.6 Mn–O (2.23 Å) bonds per nm², for the two new faces together.", "With a U, the d or f electrons at a face may have several states, and no other was sought.", "The slab is bare and stoichiometric. A learned potential (PET-OMat) chose its cut and starting positions, from which r²SCAN+U relaxed it, with its middle held. A reconstruction may have been missed.", "The values leave out spin–orbit coupling.", "The remaining notes are on the crystal's structure and ground state.", "In our tests on oxides of divalent Mn or Ni, the gap in r²SCAN with a U was mostly too narrow, by up to 1.8 eV.", "r²SCAN+U can choose the wrong magnetic order, or give one to a crystal that really has none."], "structure": {"cell": {"a": 8.763, "c": 6.007}, "sites": [["Mn", "4d", 0, 0.5, 0.25], ["Sb", "8h", 0.1676, 0.18, 0], ["O", "8g", 0.18, 0.68, 0.25], ["O", "8h", 0.1438, 0.3999, 0]], "relaxed_in": "r²SCAN+U (U = 1.7 eV on Mn)", "starting_structure": "a calculated one from the Materials Project", "slab": {"atoms": 84, "thickness_A": 26.3, "surface_cell": {"a": 6.01, "b": 8.76, "gamma": 90.0}}}, "values": {"surface_energy_J_per_m2": 0.42, "ionisation_energy_eV": 5.83, "electron_affinity_eV": 3.94, "ionisation_energy_hse06_eV": 6.47, "electron_affinity_hse06_eV": 3.73, "gap_at_face_eV": 1.29, "filled_surface_states_above_valence_top_eV": 0.61, "tensile_surface_stress_averaged_over_directions_N_per_m": 0.0, "outer_atoms_move_out_from_slab_middle_A": {"O": 0.33, "Sb": 0.28}, "moment_within_spheres_of_topmost_atoms_μB": {"Mn": 4.08}, "their_moment_within_spheres_in_the_crystal_μB": {"Mn": 4.21}}, "ground_state": {"method": "r²SCAN+U", "program": "dft", "energy_above_hull_meV_per_atom": 0, "magnetic_order": "antiferromagnetic"}, "run_times": {"this_property": ["The learned potential PET-OMat, first guess at the structure, which DFT may not use (28 atoms): 8 s on 4 vCPUs (Intel Xeon).", "The learned potential PET-OMat, screening and relaxations of candidate slabs, 4 runs: from 68 s (at most 96 atoms, 1 face) to 5.0 min (at most 200 atoms, 5 faces) on 16 vCPUs, summing to 13 min.", "r²SCAN+U relaxation in a fixed cell, 8 runs (spin-polarised, cell with vacuum): from 50 s (56 atoms, 6 k-points, 5 steps) to 18 min (140 atoms, 8 k-points, 11 steps) on 16 vCPUs, summing to 35 min.", "r²SCAN+U single point, 14 runs (spin-polarised): from 26 s (56 atoms, 4 k-points, cell with vacuum) to 7.3 min (140 atoms, 10 k-points, cell with vacuum) on 16 vCPUs (AMD EPYC), summing to 33 min.", "r²SCAN+U single point, 3 runs (spin-polarised): from 22 s (28 atoms, 36 k-points) to 52 s (28 atoms, 32 k-points) on 4 vCPUs, summing to 1.8 min.", "r²SCAN+U single point with band energies, 4 runs (spin-polarised, cell with vacuum): from 2.2 min (84 atoms, 8 k-points, bands at 14 k-points) to 11 min (140 atoms, 10 k-points, bands at 11 k-points) on 16 vCPUs (AMD EPYC), summing to 28 min.", "r²SCAN+U single point with band energies (28 atoms, 16 k-points, bands at 1 k-point, spin-polarised): 16 s on 4 vCPUs (AMD EPYC).", "HSE06 single point (28 atoms, 16 k-points, spin-polarised): 59 s on 16 vCPUs (AMD EPYC).", "HSE06 single point, 4 runs (spin-polarised, cell with vacuum): from 2.1 min (56 atoms, 2 k-points) to 7.8 min (84 atoms, 3 k-points) on 16 vCPUs (AMD EPYC), summing to 17 min.", "Together these used 34 vCPU-hours.", "These runs were for 4 cuts of its faces together."]}}